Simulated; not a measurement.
{"formula": "LiCuCO3", "space_group": "P2_1/c", "property": "point defect", "of": {"defect": "Mg on Cu's site"}, "method": {"name": "DD-RSH-CAM supercell at one k-point, with the atoms held where r²SCAN left them after a search in PBEsol, and corrected for its size", "program": "VASP 6.6.1, with our DFT code for the band gap and the permittivities, and pydefect 0.10.1 for the correction", "known_error": "Seventeen donors' levels were 0.19 eV from measured ones on average, but the six deeper than 0.1 eV were 0.4 off and the worst 1.7."}, "notes": ["Charges from +1 to −1 were calculated, in a supercell of 144 atoms whose images lie 9.3 Å apart. There, at one mean-value k-point, away from Γ, VASP relaxed twelve defect structures with PBEsol, and then, with r²SCAN, the best at each charge that the defect held. A relaxation stops, often at its first step in the second functional, once it is predicted to gain under 4 meV more in the first or 8 meV in the second, and that gain is counted. One that runs out of steps may have up to 50 meV left. The size correction (after Kumagai and Oba) uses a static permittivity of 6.3 to 9.9 by axis.", "This Mg has its usual valence at a charge of +1, so at −1 the last electrons may be trapped on the host's atoms beside it, or lie in its own 3s shell. Only the nearest neighbours are listed, so longer bonds may be left out.", "The remaining notes are on the crystal's structure and ground state.", "r²SCAN binds monovalent Cu in oxides too weakly against divalent Cu and the metal, by about 0.1 eV for each Cu atom in our test against measurement. So it makes Cu₂O unstable against CuO and Cu, though the real one is stable.", "r²SCAN puts Cu's and Ag's filled d levels too high, so such a compound's gap is typically 0.8 to 1.5 eV too narrow, and can close."], "caution": "The crystal's structure or ground state is in some doubt; see the notes after the results.", "values": {"host_band_gap_eV": 5.53, "stable_charges": [1, -1], "transition_levels": [{"charges": "+1/-1", "above_valence_band_eV": 3.52, "below_conduction_band_eV": 2.01}]}, "structure": {"cell": {"a": 4.636, "b": 3.035, "c": 16.637, "beta": 95.21}, "sites": [["Li", "4e", 0.1754, 0.2492, 0.0609], ["Cu", "4e", 0.2976, 0.67, 0.7225], ["C", "4e", 0.2844, 0.17, 0.3831], ["O", "4e", 0.142, -0.0033, 0.3202], ["O", "4e", 0.1524, 0.2425, 0.445], ["O", "4e", 0.4417, 0.7386, 0.6177]], "relaxed_in": "r²SCAN", "starting_structure": "a calculated one from the Alexandria database"}, "ground_state": {"method": "r²SCAN", "program": "our DFT code", "energy_above_hull_meV_per_atom": 35, "magnetic_order": "none"}, "notes_on_the_results": {"notes": ["VASP then ran DD-RSH-CAM on three of the defect's structures and on the perfect cell, with the atoms held. Those are the states that were stable in r²SCAN or might become so, and the hybrid hasn't tested any other charge. The valence-band top is the perfect cell's highest level, moved by r²SCAN's step from its k-point to the true top, and the gap of 5.5 eV is DD-RSH-CAM's by our DFT code. DD-RSH-CAM's share of exact exchange falls from 100% at short range to 29% at long range, which is the inverse of the crystal's electronic permittivity, and is half way between at 0.3 Å. In our tests DD-RSH-CAM gives Cu₂O its measured gap, but makes those of CuCl, CuBr and CuI 0.5 to 0.8 eV too wide.", "As the Fermi level rises through the gap, the defect's charge goes from +1 to −1. (+1/−1) lies 3.52 eV above the valence-band top and 2.01 eV below the conduction-band bottom. It takes more than one electron at once (negative U), and there the charge 0 lies 0.12 eV higher.", "Counting from the valence-band top, the study from r²SCAN's energies, in HSE06's gap of 3.6 eV, has (+1/−1) at 2.18 eV. That puts (+1/−1) 1.38 eV below HSE06's conduction-band bottom.", "At a charge of +1, it has 4 O at 1.92 to 2.20 Å, where Cu had 2 O at 1.91 to 1.93 Å, and lies 0.5 Å off the site. At a charge of −1, it has 4 O at 2.02 to 2.05 Å, where Cu had 2 O at 1.91 to 1.93 Å, and lies 0.8 Å off the site, and one Cu atom has moved 0.9 Å away from the defect's site.", "The remaining notes are on the crystal's structure and ground state.", "Learned potentials relaxed some other structures of this formula and put them higher, and DFT didn't calculate them, so one may still be lower."]}, "run_times": {"this_property": ["Our DFT code, r²SCAN DFPT permittivity and Born charges with their ground state (24 atoms, 70 k-points, further k-points of its own for the field's response): 38 s on 16 vCPUs (Intel Xeon).", "Our DFT code, RPA@r²SCAN dielectric matrix at one q-point with its ground state (24 atoms, 4 k-points, 973 empty bands, 150 eV screening cutoff): 28 s on 16 vCPUs (Intel Xeon).", "Our DFT code, DD-RSH-CAM single point (24 atoms, 50 k-points): 2.5 min on 16 vCPUs (Intel Xeon).", "Our DFT code, DD-RSH-CAM's screened stand-in single point with band energies (24 atoms, 50 k-points, bands at 1 k-point): 3.1 min on 16 vCPUs (Intel Xeon).", "Our DFT code, r²SCAN single point (24 atoms, 40 k-points): 17 s on 4 vCPUs (Intel Xeon).", "Our DFT code, HSE06 single point with band energies (24 atoms, 50 k-points, bands at 1 k-point): 60 s on 16 vCPUs (AMD EPYC).", "Our DFT code, r²SCAN single point with band energies (24 atoms, 100 k-points, bands at 4 k-points): 6 s on 16 vCPUs (AMD EPYC).", "Our DFT code, r²SCAN DFPT Γ-point phonons, permittivity and Born charges with their ground state (24 atoms, 70 k-points, further k-points of its own for the field's response): 49 s on 16 vCPUs (AMD EPYC).", "pydefect, finite-size charge corrections, 12 runs: 2 to 5 s each on 4 vCPUs (AMD EPYC), summing to 43 s.", "Its runs, timed or not, include those on the perfect crystal, and the semilocal search for the defect's structures."]}}